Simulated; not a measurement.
{"formula": "BaMg2Bi2", "space_group": "P-3m1", "property": "Seebeck coefficient against doping and temperature", "of": {"carriers": "holes"}, "method": {"name": "Boltzmann equation at a constant relaxation time, on HSE06's bands with spin–orbit coupling, as our own script fitted them to its levels and r²SCAN's", "program": "The DFT code and BoltzTraP2 26.3.1", "known_error": "In our tests on 16 doped crystals with gaps under 1 eV in r²SCAN, it missed 66 measured coefficients by 20 μV/K in the median, and nine in ten by under 70. Our checks add no k-points between the lines that a note describes, so a value can occasionally be off by several times what they show, above all where many bands cross near an edge, as in a supercell."}, "notes": ["The undoped values hang on the gap, and the coefficient above all on the assumption that electrons and holes have the same relaxation time. At 300 K they hold only for a perfect crystal, since a real one's defects can outnumber so few carriers.", "Each mass is that of one parabolic band with as many holes and the same conductivity or Seebeck coefficient. Those are of the holes alone, and count the undoped crystal's own among them.", "The values without an axis are for grains of all orientations side by side.", "While one sign of carrier conducts, the coefficient depends on how the relaxation time changes with energy, and not on its length. The second set of values has scattering in proportion to the density of states, which in doped crystals missed measurements by more, nearly always falling short, and sometimes had the wrong sign.", "The highest power factor is sought among the dopings of 10¹⁷ to 10²¹ per cm³ that give the coefficient the carriers' own sign, and leave the Fermi level within 0.5 eV of the gap.", "Doping only moves the Fermi level in the static crystal's bands, which is crude at 10²¹ per cm³. Phonon drag and polarons are left out, and whether the crystal can be so doped or so heated isn't calculated.", "The remaining notes are on the crystal's structure and ground state.", "The ground state's two gaps alone don't show whether spin–orbit coupling has inverted the bands.", "Without spin–orbit coupling, the gap in r²SCAN+rVV10 of a compound of Pb, Bi or Po can be far wider than the real one, as it is in PbTe and Bi₂Te₃.", "With spin–orbit coupling a gap in r²SCAN+rVV10 is usually too narrow, unless the bands are inverted, so it needn't be nearer the real one than the gap without."], "values": {"net_doping_per_cm3": [1e+18, 1e+19, 1e+20, 1e+21], "seebeck_coefficient_microvolt_per_K": {"300 K": [342, 179, 62, null], "600 K": [436, 274, 116, null], "900 K": [71, 301, 161, null]}, "seebeck_coefficient_with_scattering_by_density_of_states_microvolt_per_K": {"300 K": [233, 97, 31, null], "600 K": [336, 188, 64, null], "900 K": [null, 227, 95, null]}, "seebeck_coefficient_by_axis_microvolt_per_K": {"a": {"300 K": [330, 171, 61, null], "600 K": [422, 268, 114, null], "900 K": [-1, 287, 159, null]}, "c": {"300 K": [null, 200, 64, null], "600 K": [469, 288, 120, null], "900 K": [306, 332, 165, null]}}, "conductivity_over_relaxation_time_1e18_per_ohm_m_s": {"300 K": [0.11, 0.98, 8.5, null], "600 K": [0.097, 0.91, 8.2, null], "900 K": [0.33, 0.9, 7.8, null]}, "conductivity_over_relaxation_time_by_axis_1e18_per_ohm_m_s": {"a": {"300 K": [0.13, 1.1, 8.7, null], "600 K": [0.1, 0.96, 8.4, null], "900 K": [0.38, 0.94, 7.9, null]}, "c": {"300 K": [null, 0.8, 8.2, null], "600 K": [0.083, 0.81, 7.9, null], "900 K": [0.23, 0.82, 7.5, null]}}, "undoped_seebeck_coefficient_microvolt_per_K": {"300 K": null, "600 K": -51, "900 K": -41}, "undoped_seebeck_coefficient_with_scattering_by_density_of_states_microvolt_per_K": {"300 K": -595, "600 K": null, "900 K": null}, "undoped_seebeck_coefficient_by_axis_microvolt_per_K": {"a": {"300 K": -172, "600 K": -129, "900 K": -115}, "c": {"300 K": null, "600 K": null, "900 K": 246}}, "undoped_conductivity_over_relaxation_time_1e18_per_ohm_m_s": {"300 K": 4.4e-05, "600 K": 0.027, "900 K": 0.32}, "undoped_conductivity_over_relaxation_time_by_axis_1e18_per_ohm_m_s": {"a": {"300 K": 5.1e-05, "600 K": 0.032, "900 K": 0.38}, "c": {"300 K": null, "600 K": 0.017, "900 K": 0.2}}, "undoped_carriers_of_each_sign_per_cm3": {"300 K": 180000000000000.0, "600 K": 1.5e+17, "900 K": 1.9e+18}, "fermi_level_below_the_valence_band_top_eV": {"300 K": [-0.03, 0.05, 0.2, null], "600 K": [-0.13, 0.0, 0.18, null], "900 K": [-0.19, -0.07, 0.15, null]}, "conductivity_mass_in_electron_masses": {"300 K": [0.26, 0.29, 0.33, null], "600 K": [0.3, 0.31, 0.34, null], "900 K": [0.33, 0.33, 0.36, null]}, "seebeck_mass_in_electron_masses": {"300 K": [0.31, 0.37, 0.45, null], "600 K": [0.4, 0.41, 0.47, null], "900 K": [0.44, 0.45, 0.49, null]}, "highest_power_factor_over_relaxation_time_1e10_W_per_m_K2_s": {"300 K": 3.7, "600 K": 11, "900 K": 21}, "doping_at_that_power_factor_per_cm3": {"300 K": 3e+19, "600 K": 9e+19, "900 K": 2e+20}, "seebeck_coefficient_at_that_power_factor_microvolt_per_K": {"300 K": 111, "600 K": 122, "900 K": 122}, "gap_of_these_bands_eV": 0.5}, "structure": {"cell": {"a": 4.864, "c": 8.247}, "sites": [["Ba", "1a", 0, 0, 0], ["Mg", "2d", "1/3", "2/3", 0.3778], ["Bi", "2d", "1/3", "2/3", 0.7357]], "relaxed_in": "r²SCAN+rVV10", "starting_structure": "a measured one from the Crystallography Open Database"}, "ground_state": {"method": "r²SCAN+rVV10", "program": "dft", "energy_above_hull_meV_per_atom": 0, "magnetic_order": "none"}, "notes_on_the_results": {"notes": ["The bands are r²SCAN's, corrected by a fit to HSE06's own levels at 47 k-points. Near the edges the fit misses a point that is left out of it by about 5 meV, on average.", "The bands have a gap of 0.50 eV, against a gap of 0.50 eV in r²SCAN with spin–orbit coupling.", "Within 0.3 eV of their top, the valence bands have maxima at Γ (one valley) and at Γ (one valley, 0.05 eV lower).", "The sums count the calculated bands' states within 1.2 eV of the band edges, with BoltzTraP2's limit on the Fermi function's argument (fd._FD_XMAX) set to 60. For the second set, our script finds the mean squared velocity at each energy in bins of 0.005 meV, on up to eight randomly shifted k-meshes.", "BoltzTraP2 interpolated the bands from 1,385 k-points that symmetry leaves distinct, and misses further points near the edges by about 1 meV. The crystal's lattice planes lie up to 8.2 Å apart, so each k-point near a band edge was put on a line of 16 across the zone, at right angles to those planes. As a check, the sums were repeated with lines of half as many, and with a Fourier series that is smoother from one line to the next, each time with other random shifts. That changes the given tables of Seebeck coefficients and conductivities by 5% or less, with a coefficient's size taken as at least 86 μV/K and at most 500. Any that it changes by over 5%, or doesn't give, is null, as is an axis's coefficient wherever its conductivity is. So is any mass or power factor that rests on one, or itself changes by over 10%, or whose best doping isn't settled.", "The undoped crystal's own electrons and holes change the coefficient by 10 μV/K or more up to 10¹⁸ per cm³ at 600 K and up to 10¹⁹ at 900 K, and the second set's often at heavier doping and lower temperature too. Those values hang on the gap, and on giving electrons and holes the same relaxation time.", "A Seebeck coefficient is also null where the Fermi level would lie over 0.5 eV beyond the gap, which wasn't calculated."]}, "run_times": {"this_property": ["r²SCAN single point, 2 runs (5 atoms): 4 s (75 k-points) and 6 s (288 k-points) on 4 vCPUs (AMD EPYC).", "r²SCAN single point with band energies, 3 runs (5 atoms, 75 k-points): from 5 s (bands at 12 k-points) to 8 s (bands at 68 k-points) on 4 vCPUs (AMD EPYC), summing to 19 s.", "r²SCAN+SOC single point with band energies, 10 runs (5 atoms, 75 k-points): from 7 s (bands at 45 k-points) to 44 s (bands at 180 k-points) on 16 vCPUs, summing to 4.5 min.", "r²SCAN+SOC single point with band energies, 4 runs (5 atoms, 75 k-points): from 9 s (bands at 3 k-points) to 15 s (bands at 4 k-points) on 4 vCPUs (AMD EPYC), summing to 46 s.", "Gaussian-process model of a hybrid's correction to the bands, 3 runs: 1 to 2 s each on 4 vCPUs (Intel Xeon), summing to 4 s.", "HSE06+SOC single point with band energies, 2 runs (5 atoms, 48 k-points, light settings): 70 s (bands at 17 k-points) and 73 s (bands at 21 k-points) on 16 vCPUs (AMD EPYC).", "BoltzTraP2, band interpolation and Boltzmann transport, 3 runs (5 atoms, 5 bands): from 44 s to 94 s (both of those: 1,385 irreducible k-points) on 4 vCPUs (AMD EPYC), summing to 3.2 min.", "BoltzTraP2, band interpolation and search for valleys (5 atoms, 5 bands, 315 irreducible k-points): 22 s on 4 vCPUs (AMD EPYC).", "Together these used 2.2 vCPU-hours."]}}